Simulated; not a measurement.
{"formula": "C15H15N5O2", "space_group": "P-1", "property": "Bader charges", "method": {"name": "r²SCAN+rVV10, with Bader's analysis of the density", "program": "our DFT code", "known_error": "In our tests on over 100 crystals, our DFT code's and VASP's mean charges of an element differed by 0.01 e in the median, and by about 0.3 e at most, in perchlorates, where our DFT code's match a calculation with all the electrons."}, "notes": ["Sites are numbered by element in the order of the structure's list, and are given only where an element's atoms differ by 0.05 e or more.", "A Bader charge is not an oxidation state: in a salt it's usually smaller, and in an alloy it also counts how the atoms share the space.", "Our own script averages the atoms' charges, and gives any maximum of the density on a bond between two like atoms of a non-metal or metalloid to those atoms."], "caution": "The crystal's structure or ground state is in some doubt; see the notes after the results.", "structure": {"cell": {"a": 6.945, "b": 9.618, "c": 11.558, "alpha": 111.57, "beta": 95.46, "gamma": 104.32}, "sites": [["C", "2i", 0.0411, 0.2462, 0.0526], ["C", "2i", 0.0584, 0.6938, 0.7445], ["C", "2i", 0.0584, 0.8025, 0.8645], ["C", "2i", 0.0469, 0.465, 0.2904], ["C", "2i", 0.1425, 0.4052, 0.0873], ["C", "2i", 0.169, 0.7467, 0.656], ["C", "2i", 0.1461, 0.5154, 0.2082], ["C", "2i", 0.2528, 0.0237, 0.4974], ["C", "2i", 0.2687, 0.1278, 0.6206], ["C", "2i", 0.2565, 0.9596, 0.267], ["C", "2i", 0.2839, 0.0755, 0.4005], ["C", "2i", 0.32, 0.2886, 0.6494], ["C", "2i", 0.3381, 0.2371, 0.4318], ["C", "2i", 0.3572, 0.344, 0.5551], ["C", "2i", 0.4006, 0.6232, 0.9342], ["H", "2i", 0.0404, 0.1627, 0.959], ["H", "2i", 0.0685, 0.7779, 0.5974], ["H", "2i", 0.0463, 0.5503, 0.3832], ["H", "2i", 0.1438, 0.9249, 0.8939], ["H", "2i", 0.1149, 0.8636, 0.2404], ["H", "2i", 0.2206, 0.6542, 0.5921], ["H", "2i", 0.2124, 0.8989, 0.4749], ["H", "2i", 0.2257, 0.6382, 0.235], ["H", "2i", 0.2426, 0.0869, 0.6952], ["H", "2i", 0.2553, 0.0141, 0.1996], ["H", "2i", 0.3008, 0.8494, 0.709], ["H", "2i", 0.2787, 0.3427, 0.8383], ["H", "2i", 0.3617, 0.2783, 0.3569], ["H", "2i", 0.3787, 0.9055, 0.2556], ["H", "2i", 0.3972, 0.4689, 0.5793], ["O", "2i", 0.4137, 0.1396, 0.9072], ["O", "2i", 0.4544, 0.1555, 0.1007], ["N", "2i", 0.2339, 0.4415, 0.9955], ["N", "2i", 0.3294, 0.3876, 0.7743], ["N", "2i", 0.3222, 0.588, 0.0267], ["N", "2i", 0.3983, 0.5393, 0.8147], ["N", "2i", 0.4837, 0.212, 0.0224]], "relaxed_in": "r²SCAN+rVV10", "starting_structure": "a measured one from the Crystallography Open Database"}, "values": {"mean_charges_e": {"C": 0.13, "H": 0.09, "O": -0.5, "N": -0.44}, "charges_of_unlike_sites_e": {"C1": -0.03, "C2": 0.0, "C3": -0.03, "C4": -0.03, "C5": 0.4, "C6": -0.02, "C7": -0.03, "C8": -0.02, "C9": -0.03, "C10": -0.03, "C11": 0.0, "C12": 0.37, "C13": -0.03, "C14": -0.02, "C15": 1.42, "H1": 0.07, "H2": 0.03, "H3": 0.04, "H4": 0.09, "H5": 0.01, "H6": 0.01, "H7": 0.05, "H8": 0.08, "H9": 0.08, "H10": 0.06, "H11": 0.06, "H12": 0.52, "H13": 0.07, "H14": 0.06, "H15": 0.07, "N1": -0.6, "N2": -0.76, "N3": -0.58, "N4": -0.64, "N5": 0.37}, "mean_basin_volumes_Å3": {"C": 10.4, "H": 6.4, "O": 15.6, "N": 11.2}}, "ground_state": {"method": "r²SCAN+rVV10", "program": "our DFT code", "energy_above_hull_meV_per_atom": 344, "magnetic_order": "none"}, "notes_on_the_results": {"notes": ["The remaining notes are on the crystal's structure and ground state.", "Its volume ends 7% smaller than in the measured structure from which it began. The calculation leaves out thermal and zero-point expansion.", "In our tests on crystals of molecules, so narrow a gap in r²SCAN+rVV10 was typically 25 to 40% narrower than HSE06's, which may itself be too narrow."]}, "run_times": {"this_property": ["Our DFT code, r²SCAN+rVV10 single point with Bader charges (74 atoms, 72 k-points): 44 s on 16 vCPUs (AMD EPYC)."]}}